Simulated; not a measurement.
{"formula": "Sc4RuGa", "space_group": "P4/mmm", "property": "a calculation that gave no result", "of": {"calculation": "magnetocrystalline anisotropy", "settings": {"functional": "r2SCAN", "self-consistent": false}}, "method": {"name": "magnetocrystalline anisotropy, for the crystal as relaxed in r²SCAN", "program": "dft"}, "notes": ["The remaining notes are on the crystal's structure and ground state.", "r²SCAN can give a metal moments that are too large, or that the real one lacks, and can choose the wrong order."], "structure": {"cell": {"a": 3.275, "c": 11.238}, "sites": [["Sc", "2g", 0, 0, 0.3431], ["Sc", "2h", 0.5, 0.5, 0.1339], ["Ru", "1a", 0, 0, 0], ["Ga", "1d", 0.5, 0.5, 0.5]], "relaxed_in": "r²SCAN", "starting_structure": "a calculated one from the Alexandria database"}, "ground_state": {"method": "r²SCAN", "program": "dft", "energy_above_hull_meV_per_atom": 74, "magnetic_order": "antiferromagnetic"}, "notes_on_the_results": {"notes": ["The anisotropy is not settled, since the spins' response to spin–orbit coupling could not be solved."]}, "run_times": {"this_calculation": ["r²SCAN single point with force-theorem magnetic anisotropy, stopped by an error (12 atoms, 162 k-points, spin-polarised): 20 s on 16 vCPUs (AMD EPYC)."]}}